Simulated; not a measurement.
{"formula": "Sn3TeS8", "space_group": "R-3m", "property": "band gap under pressure", "method": {"name": "r²SCAN+rVV10, from cells of slightly less and more volume with the shape and atoms relaxed, at 0 K", "program": "dft", "known_error": "In our tests of r²SCAN on nine mostly stiff crystals without moments, the gap's dE/d ln V was on average 1.0 eV from the measured one and its dE/dP 7 meV per GPa, though a soft crystal's error per GPa can be many times that."}, "notes": ["Its molecules, chains or layers are only weakly bound to one another, so the modulus, and any slope per GPa, is rough.", "The slopes leave out spin–orbit coupling, which can change them.", "The remaining notes are on the crystal's structure and ground state.", "Without spin–orbit coupling, a narrow gap in r²SCAN+rVV10 of a compound of Sb, Te, Hg or Tl can be too wide as well as too narrow."], "caution": "Some of these results are doubtful; see the notes after them.", "values": {"gap_slope_with_pressure_meV_per_GPa": -113, "gap_slope_with_log_volume_eV": 2.86, "least_direct_gap_slope_with_log_volume_eV": null, "hydrostatic_bulk_modulus_GPa": 25.3}, "structure": {"cell": {"a": 7.395, "c": 18.018}, "sites": [["Sn", "9d", 0.5, 0, 0.5], ["Te", "3b", 0, 0, 0.5], ["S", "6c", 0, 0, 0.2472], ["S", "18h", 0.1612, 0.8388, 0.0838]], "relaxed_in": "r²SCAN+rVV10", "starting_structure": "a calculated one from the Alexandria database"}, "ground_state": {"method": "r²SCAN+rVV10", "program": "dft", "energy_above_hull_meV_per_atom": 34, "band_gap_eV": 0.53, "band_gap_with_spin_orbit_eV": 0.53, "magnetic_order": "none"}, "notes_on_the_results": {"notes": ["With 2% less and more volume (steps of 0.02 in ln V), and the shape and atoms relaxed, the pressure changes by +0.56 and −0.45 GPa, which is a bulk modulus of 25.3 GPa. Each 1% of volume changes a by 0.11% and c by 0.79%.", "The r²SCAN+rVV10 gap changes by −57 meV when squeezed and by +58 meV when stretched, so dE/d ln V is 2.86 eV and dE/dP is −113.3 meV per GPa.", "The least direct gap changes by −46 meV when squeezed and by +7 meV when stretched. Those make no single slope. The squeezed side alone gives a dE/d ln V of 2.32 eV and the stretched side 0.36, and neither counts as a result.", "The remaining notes are on the crystal's structure and ground state.", "The crystal's relaxation began in space group C2/m with 12 atoms in the primitive cell, and ended within 0.03 Å of the higher symmetry of space group R-3m."]}, "run_times": {"this_property": ["r²SCAN+rVV10 relaxation in a fixed cell, 9 runs (12 atoms, 5×5×5 k-mesh): from 9 s to 15 s (both of those: 3 steps) on 16 vCPUs (AMD EPYC), summing to 1.9 min.", "r²SCAN+rVV10 single point with band energies, 3 runs (12 atoms): from 5 s (72 k-points, bands at 27 k-points) to 7 s (72 k-points, bands at 53 k-points) on 16 vCPUs (AMD EPYC), summing to 18 s.", "Together these used 35 vCPU-minutes."]}}